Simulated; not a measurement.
{"property": "binding of a point defect to a dislocation", "host": "AlSb", "host_structure": "zinc-blende", "dislocation": "30° Shockley partial", "burgers_vector": "1/6⟨112⟩, 2.52 Å long", "line": "⟨110⟩", "glide_plane": "{111}", "core": "Al core", "form": "glide set, with its core atoms paired along the line", "defect": "Fe in place of Al", "series": ["Substitutes for Al, and its vacancy, at the 30° Shockley partial (Al core) in AlSb, by defect", "Fe in place of Al at the dislocations of AlSb, by dislocation"], "definition": "The defect's energy in the perfect crystal less that at its best place found at the core, each over the same cell without it, so that a positive value means attraction. The defect is defined by the atoms added and removed, and may take any shape. The main value has the Fermi level at the middle of each method's own gap, and on each side the charge that HSE06 makes stable there, among those found. The cores' own bands keep their filling.", "cell": "A periodic cell of 576 atoms, 17.5 Å long along the line, has two straight dislocations of opposite sign, joined by a ribbon of intrinsic stacking fault. Each lies 21 Å from the nearest other, and the cell was strained to cancel its mean stress, except along the line. The two cores are chemically unlike, and can carry opposite charges, which shifts each one's electrostatic potential. One dislocation takes the defect.", "method": "Plane-wave PAW DFT in our DFT code, at 0 K, with no vibrations or spin–orbit coupling. Every run has a cutoff of 330 eV (the middle of its fade, and below the program's default for many elements), with our DFT code's larger frozen core for Sb, and Gaussian smearing of 0.01 eV. r²SCAN relaxed the structures, at its own lattice. The values in HSE06 and a dielectric-dependent r²SCAN hybrid (9.7% exact exchange, which is 1/ε∞ in r²SCAN) are single points on those. Each supercell's energy follows our DFT code's search for lower electronic states, magnetic ones included. The reference is a perfect supercell of 576 atoms with the same length along the line. Forces are under 0.02 eV/Å, at the k-point (¼, ¼, ¼). Charged cells have Kumagai and Oba's correction, with r²SCAN's static permittivity (a mean of 11.6), and the two cells are aligned by the potential at the atoms farthest from the cores. A charge counts only where our own test finds its carriers bound to the defect, and not spread through the cell or along a core. A carrier that only a hybrid's own relaxation would trap is missed.", "search": "At the core the learned potential PET-OMat made 62 relaxations, from unlike sites and from random leaps. At each charge of the main search another learned potential relaxed 42 starts. DFT relaxed 17 structures: the lowest of those and some sites picked for their strain or bonding, and at other charges its own lowest and some with a bond opened. The perfect crystal was searched likewise, with 7 in DFT.", "known_errors": "This kind of calculation missed its small check against measurements. In Si, r²SCAN binds neutral O 44% and neutral B 90% more strongly than measured, and neutral Au 53% more weakly, though measurements average over sites. A weaker check of sites, mostly against images of nitride alloys, passed with 9 of 10: in eight cases in GaN, AlN and diamond (four from one experiment) r²SCAN puts the solute on the observed side of the core, as its size alone would, and in GaN it picks the dislocation that gathers more Al, but not the one that gathers more Mg. Binding energies in other hosts, and the charge levels, are unchecked. In 15 repeats, a cell with 1.8 times the atoms changed r²SCAN's binding by 0.025 eV (3%) on average, and by up to 0.08 eV (20%) for a charged dopant in GaAs. In 5, a longer line changed it by 0.016 eV (1%) on average. In 29 random cases, two searches from different seeds, one twice as wide and neither with exchanges of atoms, gave main values within 0.05 eV in 25. For a vacancy and an interstitial in SiC they differed by 0.6 and 0.7 eV (19 and 66%). In 6 cases the energy at some charge differed by over 0.1 eV, so the other charges and the levels are less sure. On 67 bindings in 14 semiconductors, r²SCAN in VASP differed by 0.024 eV (2%) on average, and at most by 0.18 eV (43%), for Cu in InP. That leaves out five in which VASP ended in another spin state, and those in which it gave no value. In 58 tests of r²SCAN, PBEsol and RPBE on small cells, these settings gave forces within 0.5% of those at 600 eV with the default cores.", "doubts": ["A charged defect's binding here includes the electrostatic potential of a charged line, which depends on the distance to the other core, and in a real crystal on its screening."], "charge": {"at_the_core": -1, "in_the_perfect_crystal": -1}, "binding_energy_eV": {"r²SCAN": 0.09, "HSE06": 0.1, "dielectric-dependent r²SCAN hybrid": 0.1}, "agreement": "All find attraction. They span 0.01 eV, or 10% of their mean size.", "second_code": {"about": "r²SCAN single points on the same structures and k-points, in VASP at 520 eV with its own PAW files and from the same starting moments, with the charge −1 on both sides.", "binding_eV": {"VASP": 0.09, "our DFT code": 0.09}}, "by_charge": {"+2": {"r²SCAN at the core": "leaves holes in a band", "r²SCAN in the perfect crystal": "not calculated"}, "+1": {"r²SCAN at the core": "3 Sb + 1 Al at 2.58–2.83 Å, 4.0 μB", "r²SCAN in the perfect crystal": "4 Sb + 2 Al at 2.55–3.00 Å, 2.0 μB, and metastable, as freeing carriers to a band gains 2.23 eV"}, "0": {"r²SCAN at the core": "3 Sb + 1 Al at 2.58–2.64 Å, 3.0 μB", "r²SCAN in the perfect crystal": "4 Sb at 2.64 Å, 5.0 μB", "binding_eV": {"r²SCAN": 0.2, "HSE06": 0.43}}, "−1": {"r²SCAN at the core": "4 Sb at 2.67–2.70 Å, 4.0 μB", "r²SCAN in the perfect crystal": "4 Sb at 2.63 Å, 4.0 μB", "binding_eV": {"r²SCAN": 0.09, "HSE06": 0.1}}, "−2": {"r²SCAN at the core": "not calculated", "r²SCAN in the perfect crystal": "4 Sb at 2.59 Å, 3.0 μB"}}, "charge_levels": {"about": "Transitions between the charges that count, in eV above the perfect crystal's valence edge, so with no shallow, hydrogen-like ones. HSE06 has only the charges that r²SCAN makes stable, or nearly so, in or near its gap, at the core or in the crystal. The core's are given only within the window in which the clean core stays neutral, as judged by the clean array's bands and by opening a bond to trap two carriers.", "r²SCAN": {"crystal's_gap": 1.52, "in_the_perfect_crystal": {"0/−1": 0.5, "−1/−2": 1.43}, "window": [0.14, 1.0], "at_the_core": {"+1/0": 0.42, "0/−1": 0.62}, "binding_eV_with_the_Fermi_level_at_the_window's_ends": [0.48, 0.09]}, "HSE06": {"crystal's_gap": 1.79, "in_the_perfect_crystal": {"0/−1": 0.28}, "window": [0.28, 1.35], "at_the_core": {"+1/0": 0.49, "0/−1": 0.6}, "binding_eV_with_the_Fermi_level_at_the_window's_ends": [0.63, 0.1]}}, "by_place": {"about": "r²SCAN's binding at each unlike place that it relaxed, with the charge 0 there and in the perfect crystal.", "columns": ["x from the core's middle (Å)", "y", "the clean site's volume (% over the crystal's)", "nearest atoms", "binding (eV)"], "rows": [[0.2, 0.5, -2.9, "3 Sb + 1 Al at 2.58–2.64 Å, with 3 μB, for 5 in the crystal", 0.2], [0.0, 0.5, -3.7, "3 Sb + 1 Al at 2.57–2.65 Å, with 3 μB, for 5 in the crystal", 0.17], [2.0, -3.3, 3.5, "4 Sb at 2.64–2.70 Å", 0.09], [2.0, -3.2, 4.5, "4 Sb at 2.65–2.69 Å", 0.09], [-1.1, 3.9, -4.9, "4 Sb at 2.61–2.63 Å", 0.02], [-10.7, -10.4, 0.1, "4 Sb at 2.64 Å", 0.0, "between the dislocations"]]}, "structures_in_r²SCAN": {"about": "Of the main states. Atoms are given in Å from the guest, with z along the line, and at the core y normal to {111}. The crystal's nearest neighbours are 2.68 Å apart. A Löwdin charge depends on its basis, and suits only a comparison of the two places.", "clean_core": {"period_ang": 8.74, "in_8.74_ang_of_line": {"rings_of_3_4_5_or_7_atoms": {"5": 3}, "atoms_without_their_four_usual_neighbours": {"Al bonded to 1 Al and 3 Sb": 2}}, "shortest_and_longest_bonds_ang": {"Al–Sb": [2.63, 2.77], "Al–Al": [2.62, 2.62]}, "least_and_greatest_bond_angle_deg": [86, 129]}, "at_the_core": {"ang_from_the_core's_middle": 3.8, "side": "away from the extra half-plane (stretched)", "clean_site's_Voronoi_volume_percent_over_the_crystal's": 4.5, "clean_site's_neighbours": {"Sb": 4}, "electron's_potential_energy_at_the_clean_site_over_the_far_atoms'_eV": -0.05, "nearest_atoms": "4 Sb at 2.67–2.70 Å", "ang_off_its_site": 0.04, "host_atoms_that_moved_over_0.3_bonds": 0, "Lowdin_charge_e": 0.89, "moment_added_to_the_cell_muB": 4.0, "guest's_Hirshfeld_moment_muB": 3.4, "charge_correction_eV": 0.06, "atoms": ["Fe 0.00 0.00 0.00", "Sb 1.34 -0.91 2.12", "Sb 1.28 -0.98 -2.13", "Sb 0.22 2.60 0.54", "Sb -2.51 -0.84 -0.54", "Al 1.54 3.50 -1.61", "Al -3.87 -0.03 1.58", "Al 0.12 -0.05 4.33", "Al 1.28 -3.58 2.07", "Al 0.10 -0.07 -4.35", "Al 3.83 -0.10 -2.08", "Al -2.56 -3.52 -0.40", "Al 1.28 -3.63 -2.30", "Al 3.89 -0.10 2.29", "Al -1.90 3.78 1.72", "Sb -2.48 -0.84 3.85", "Al 1.66 3.48 2.62", "Sb 0.45 2.56 -3.89", "Al -3.89 -0.02 -2.75"]}, "in_the_perfect_crystal": {"nearest_atoms": "4 Sb at 2.63 Å", "ang_off_its_site": 0.01, "host_atoms_that_moved_over_0.3_bonds": 0, "Lowdin_charge_e": 0.89, "moment_added_to_the_cell_muB": 4.0, "guest's_Hirshfeld_moment_muB": 3.39, "charge_correction_eV": 0.06, "atoms": ["Fe 0.00 0.00 0.00", "Sb -2.49 -0.87 0.00", "Sb 1.25 -0.88 -2.14", "Sb 1.25 -0.88 2.14", "Sb -0.01 2.63 0.00", "Al -2.52 -3.53 0.00", "Al 0.03 -0.02 4.34", "Al 0.03 -0.02 -4.34", "Al 2.49 3.55 0.00", "Al -3.78 -0.02 2.15", "Al -1.24 3.57 2.15", "Al -3.78 -0.01 -2.16", "Al -1.24 3.57 -2.16", "Al 1.28 -3.53 -2.20", "Al 1.28 -3.54 2.19", "Al 3.76 -0.02 -2.20", "Al 3.76 -0.02 2.19"]}}, "run_times": ["r²SCAN relaxation of the host alone in the dipole's cell, with a search for lower electronic states, in our DFT code (576 atoms): 37 s on one H100.", "a search of a defect's sites and shapes, with the learned potential PET-OMat, 2 runs (576 atoms): 156 to 197 s each on 16 vCPUs (AMD EPYC, Intel Xeon).", "r²SCAN relaxation of the defect in the dipole's cell, with a search for lower electronic states, in our DFT code, 17 runs (576 atoms): 63 to 239 s each on one H100.", "relaxations with a learned potential, and not DFT, 8 runs (576 atoms): 3 to 7 s each on one shared H100.", "HSE06 single point of the defect in the dipole's cell, with a search for lower electronic states, in our DFT code, 3 runs (576 atoms): 317 to 569 s each on one H100.", "HSE06 single point of the host alone in the dipole's cell, with a search for lower electronic states, in our DFT code (576 atoms): 66 s on one H100.", "r²SCAN relaxation of carriers that the clean core traps, in the dipole's cell, with a search for lower electronic states, in our DFT code, 2 runs (576 atoms): 34 to 206 s each on one H100.", "HSE06 single point of carriers that the clean core traps, in the dipole's cell, with a search for lower electronic states, in our DFT code (576 atoms): 61 s on one H100.", "dielectric-dependent r²SCAN hybrid single point of the defect in the dipole's cell, with a search for lower electronic states, in our DFT code (576 atoms): 347 s on one H100.", "dielectric-dependent r²SCAN hybrid single point of the host alone in the dipole's cell, with a search for lower electronic states, in our DFT code (576 atoms): 89 s on one H100.", "r²SCAN relaxation of the host alone in the perfect supercell, with a search for lower electronic states, in our DFT code (576 atoms): 31 s on one H100.", "r²SCAN relaxation of the defect in the perfect supercell, with a search for lower electronic states, in our DFT code, 7 runs (576 atoms): 60 to 142 s each on one H100.", "HSE06 single point of the defect in the perfect supercell, with a search for lower electronic states, in our DFT code, 3 runs (576 atoms): 250 to 700 s each on one H100.", "HSE06 single point of the host alone in the perfect supercell, with a search for lower electronic states, in our DFT code (576 atoms): 67 s on one H100.", "dielectric-dependent r²SCAN hybrid single point of the defect in the perfect supercell, with a search for lower electronic states, in our DFT code (576 atoms): 560 s on one H100.", "dielectric-dependent r²SCAN hybrid single point of the host alone in the perfect supercell, with a search for lower electronic states, in our DFT code (576 atoms): 93 s on one H100."]}